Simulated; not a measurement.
{"formula": "LaCrPuO6", "space_group": "P-31c", "property": "refractive index and optical absorption", "method": {"name": "r²SCAN by independent particles, moved to HSE06's gap, without excitons, local fields, phonons or spin–orbit coupling", "program": "dft", "known_error": "In our test on PbTe, whose gap spin–orbit coupling nearly closes, this method falsely made it a solar cell of 28% efficiency."}, "notes": ["Spin–orbit coupling, which is left out, splits a partly filled f shell, and may change the gap and this spectrum markedly.", "HSE06 can hold up moments and open a false gap in a compound that is really a metal, as many with one d electron or a mixed valence are.", "The onsets share the error of HSE06's gap. We have no test on such magnets, and in our tests on four magnetic dioxides of actinides HSE06 missed the measured gap by 0.3 eV on average.", "The remaining notes are on the crystal's structure and ground state.", "A partly filled 5f shell has several states in r²SCAN, and a calculation can end in one that is up to 0.1 eV per atom above the lowest, with another gap and another ranking of the magnetic orders.", "r²SCAN puts the filled 5f levels of plutonium too high and the empty ones too low, so the real gap may be much wider than r²SCAN's, as it was by 1.5 to 2 eV in our tests of three dioxides.", "With spin–orbit coupling a gap in r²SCAN is usually too narrow, so it needn't be nearer the real one than the gap without.", "r²SCAN can choose the wrong magnetic order, or give one to a crystal that really has none."], "caution": "Some of these results are doubtful; see the notes after them.", "values": {"refractive_index_at_long_wavelengths": 2.36, "electronic_permittivity": 5.55, "refractive_index_at_589_nm": 3.09, "refractive_index_at_589_nm_by_polarisation": {"across c": 3.41, "along c": 2.34}, "birefringence_at_long_wavelengths": 0.392, "birefringence_at_589_nm": 1.065, "abbe_number": null, "onset_of_direct_absorption_at_1_per_μm_eV": 2.07, "onset_above_band_gap_eV": 0.19, "onset_of_direct_absorption_at_10_per_μm_eV": 2.15, "direct_absorption_at_589_nm_per_μm": 4.6, "efficiency_of_an_ideal_solar_cell_0.5_μm_thick_by_direct_absorption_percent": 19.5}, "structure": {"cell": {"a": 5.299, "c": 10.473}, "sites": [["La", "2b", 0, 0, 0], ["Cr", "2c", "1/3", "2/3", 0.25], ["Pu", "2d", "2/3", "1/3", 0.25], ["O", "12i", 0.0162, 0.3704, 0.1446]], "relaxed_in": "r²SCAN", "starting_structure": "a calculated one from the Alexandria database"}, "ground_state": {"method": "r²SCAN", "program": "dft", "energy_above_hull_meV_per_atom": 152, "magnetic_order": "ferromagnetic", "kind_of_order_is_decided_in_this_method": false}, "notes_on_the_results": {"notes": ["Spin–orbit coupling takes much of r²SCAN's gap, so this spectrum, which lacks it, may be far from the real one.", "Every transition is moved up by 1.49 eV, which makes the least direct gap 2.00 eV, as in HSE06. The band gap in HSE06 is 1.87 eV, and without phonons nothing is absorbed between the two.", "The transition across r²SCAN's least direct gap, at Γ, is forbidden or nearly so: its Kane energy 2|p|²/m is under 0.01 eV. The first transition at that point whose mean Kane energy is 1 eV or more lies 1.29 eV higher.", "The polarisations' onsets lie close together: their spread, from where one reaches 1 per μm to where all do, is 0.05 eV.", "Up to 9 eV, the mean ε₂, smoothed by 0.1 eV, has 7 peaks, of which the lowest in energy and the most prominent are 3.0 at 2.3 eV, 4.3 at 3.0 eV, 3.7 at 5.5 eV and 5.5 at 7.4 eV.", "Light of 589 nm lies above the direct gap, so the index there is the real part of a complex one, which we haven't tested and which can change fast with the wavelength. The mean index doesn't rise from 656 nm to 486, where it is 2.66 and 2.37, so it has no Abbe number.", "Sunlight (AM1.5G) offers 17.7 mA/cm² above the band gap of 1.87 eV, of which a film 500 nm thick on a mirror, with no reflection at its front, absorbs 13.5 by direct transitions. With only the radiative loss of a perfect absorber with that gap, a film's efficiency would be 19.5%. That is as uncertain as the absorption near the edge.", "The shift exceeds the gap that it corrects, so the strength of the absorption near the edge is uncertain. Where that absorption is strong, the index is uncertain too, even at long wavelengths. In a magnet one shift for all transitions is crude, and those within an ion's own shell, which colour many such crystals, are missing. With Pu, spin–orbit coupling could lower the edge by anything from almost nothing to about 1.2 eV, and no value from this spectrum is corrected for that. If p, d or f levels of Pu form a band edge, spin–orbit coupling mixes them, which can brighten a weak or forbidden transition, though not one that parity forbids. r²SCAN misplaces the f levels of La and Pu, so the transitions from or to them are unreliable.", "The remaining notes are on the crystal's structure and ground state.", "The ground state's moments on plutonium are the spins alone, without the orbital moments that spin–orbit coupling brings. The real moments on plutonium, and their order, may be quite different, or they may vanish.", "The magnetic order is undecided, since the lowest states are too close to rank with confidence.", "The gap depends on the order: in r²SCAN and on the same k-points, another state, with opposed spins and no net moment, has a gap that is 0.06 eV wider."]}, "run_times": {"this_property": ["HSE06 single point with band energies, 2 runs (18 atoms, 32 k-points, bands at 1 k-point, spin-polarised): 2.3 to 5.7 min each on 16 vCPUs (Intel Xeon).", "PBEsol+U single point, 2 runs (18 atoms, 12 k-points, spin-polarised): 22 to 25 s each on 4 vCPUs (Intel Xeon).", "PBEsol+U search for the lowest filling of the orbitals (18 atoms, 12 k-points, spin-polarised, light settings): 6.6 min on 4 vCPUs (Intel Xeon).", "r²SCAN single point with independent-particle optics, stopped by an error (18 atoms, 192 k-points, 113 empty bands, spin-polarised): 47 s on 16 vCPUs (Intel Xeon).", "r²SCAN single point with independent-particle optics, 2 runs (18 atoms, 192 k-points, spin-polarised): 72 s (1 k-point for the optics, 82 empty bands) and 9.0 min (113 empty bands, k·p interpolation between the k-points) on 16 vCPUs (Intel Xeon).", "Together these used 5.5 vCPU-hours."]}}